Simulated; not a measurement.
{"formula": "C5H5AgN2O2", "space_group": "P2_1/c", "property": "refractive index and optical absorption", "method": {"name": "r²SCAN+rVV10 by independent particles, moved to HSE06's gap, without excitons, local fields, phonons or spin–orbit coupling", "program": "dft", "known_error": "In our tests on 54 crystals with direct gaps over 1.2 eV, it missed the refractive index measured below the gap by 3% on average, while Abbe numbers were about a quarter too high, and absorption near the edge was often only half the measured."}, "notes": ["Local fields would lower the index and the absorption most for light polarised perpendicular to its layers. In our tests on four layered semiconductors, that index less the one within the layers was 0.2 to 0.6 too high, so a large birefringence may be half the real one, and a small one many times too small or of the wrong sign.", "Coordinates of k are in the reciprocal axes of the conventional cell.", "The remaining notes are on the crystal's structure and ground state.", "r²SCAN+rVV10 puts Cu's and Ag's filled d levels too high, so such a compound's gap is typically 0.6 to 1.1 eV too narrow, and can close."], "structure": {"cell": {"a": 8.818, "b": 12.943, "c": 5.13, "beta": 105.57}, "sites": [["Ag", "4e", 0.2286, 0.1875, 0.312], ["C", "4e", 0.0097, 0.1281, 0.8155], ["C", "4e", 0.1296, 0.5947, 0.9143], ["C", "4e", 0.339, 0.5707, 0.6673], ["C", "4e", 0.4048, 0.6582, 0.0484], ["C", "4e", 0.4948, 0.5969, 0.7277], ["O", "4e", 0.012, 0.6601, 0.4652], ["O", "4e", 0.1415, 0.1193, 0.7667], ["N", "4e", 0.2839, 0.6105, 0.8722], ["N", "4e", 0.4654, 0.1515, 0.5337], ["H", "4e", 0.1158, 0.5124, 0.9535], ["H", "4e", 0.1237, 0.6366, 0.0959], ["H", "4e", 0.2631, 0.5279, 0.503], ["H", "4e", 0.394, 0.694, 0.232], ["H", "4e", 0.4194, 0.0831, 0.8834]], "relaxed_in": "r²SCAN+rVV10", "starting_structure": "a measured one from the Crystallography Open Database"}, "values": {"refractive_index_at_long_wavelengths": 1.78, "electronic_permittivity": 3.18, "refractive_index_at_589_nm": 1.81, "refractive_index_at_589_nm_by_polarisation": {"along b": 1.7, "at 33° from c": 1.83, "at 17° from a": 1.91}, "birefringence_at_long_wavelengths": 0.204, "birefringence_at_589_nm": 0.216, "abbe_number": 37, "onset_of_direct_absorption_at_1_per_μm_eV": 5.29, "onset_above_band_gap_eV": 0.22, "onset_of_direct_absorption_at_10_per_μm_eV": 5.74, "direct_absorption_at_589_nm_per_μm": 0, "efficiency_of_an_ideal_solar_cell_0.5_μm_thick_by_direct_absorption_percent": 0.0}, "ground_state": {"method": "r²SCAN+rVV10", "program": "dft", "energy_above_hull_meV_per_atom": 234, "magnetic_order": "none"}, "notes_on_the_results": {"notes": ["Every transition is moved up by 1.26 eV, which makes the least direct gap 5.26 eV, as in HSE06. The band gap in HSE06 is 5.07 eV, and without phonons nothing is absorbed between the two.", "The transition across r²SCAN+rVV10's least direct gap, at a point near k = (0.27, 0, 0.17), is weak: its Kane energy 2|p|²/m is 0.06 eV, as a mean over polarisations. That is summed over the 2 transitions within about 0.03 eV of the lowest. The first transition at that point whose mean Kane energy is 1 eV or more lies 1.56 eV higher.", "Some polarisation reaches 1 per μm at 5.26 eV, and at 5.59 eV all of them do, a spread of 0.34 eV. The first polarisation lies along b and the last at 52° from a, 90° apart.", "Up to 12 eV, the mean ε₂, smoothed by 0.1 eV, has a peak of 4.0 at 7.5 eV.", "The onsets share the error of HSE06's gap. In our tests on crystals other than halides to which it gave 4 to 6 eV, HSE06 missed 14 measured band gaps by 0.4 eV on average, nearly always too narrow, and 28 edges of absorption by as much, either way.", "The remaining notes are on the crystal's structure and ground state.", "Its volume ends 6% smaller than in the measured structure from which it began. The calculation leaves out thermal and zero-point expansion."]}, "run_times": {"this_property": ["HSE06 single point with band energies (60 atoms, 12 k-points, bands at 8 k-points): 49 s on 16 vCPUs (AMD EPYC).", "r²SCAN+rVV10 single point with independent-particle optics (60 atoms, 40 k-points, 272 bands, k·p interpolation between the k-points): 65 s on 16 vCPUs (AMD EPYC).", "r²SCAN+rVV10 single point with independent-particle optics (60 atoms, 40 k-points, 1 k-point for the optics, 89 empty bands): 33 s on 16 vCPUs (AMD EPYC).", "Together these used 39 vCPU-minutes."]}}